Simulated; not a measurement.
{"formula": "Ag4Bi2O5", "space_group": "Pnna", "property": "infrared spectrum", "method": {"name": "r²SCAN, from the harmonic vibrations at Γ and the Born charges", "program": "dft", "known_error": "In our tests of r²SCAN on 200 measured infrared and Raman lines of 41 crystals, half of the frequencies were within 1.6% and nine in ten within 7%, soft ones worst, but no intensity was compared with a measurement."}, "notes": ["By symmetry, the optical modes are 15Ag + 16B1g + 18B2g + 17B3g, seen in Raman spectra alone; 15B1u + 17B2u + 16B3u, seen in infrared spectra alone; and 15Au, seen in neither.", "Only a few kinds of bond are examined in naming a mode's motion, so it may also stretch others.", "The lines are at their harmonic, transverse frequencies. Stability away from Γ wasn't calculated. Intensities are areas, averaged over directions and for a mole of the formula as it's written. A relative one has the largest as 100, and is null where symmetry forbids the line. Brackets give the direction of the field that is absorbed. Only the main shares of the kinetic energy are given.", "The values leave out spin–orbit coupling.", "The remaining notes are on the crystal's structure and ground state.", "r²SCAN puts Cu's and Ag's filled d levels too high, so such a compound's gap is typically 0.8 to 1.5 eV too narrow, and can close."], "caution": "Some of these results are doubtful; see the notes after them.", "values": {"infrared_active_lines": 48, "strongest_line_cm-1": 204, "its_intensity_km_per_mol": 1062, "total_intensity_km_per_mol": 6039, "highest_polar_longitudinal_frequency_cm-1": 594, "lines": [{"frequency_cm-1": 27, "symmetry": "B2g", "relative_intensity": null, "raman_active": true, "kinetic_energy": "Ag 65%, Bi 27%"}, {"frequency_cm-1": 28, "symmetry": "B2u (∥ b)", "relative_intensity": 0, "raman_active": false, "kinetic_energy": "Bi 73%, Ag 16%"}, {"frequency_cm-1": 29, "symmetry": "B1g", "relative_intensity": null, "raman_active": true, "kinetic_energy": "Ag 52%, Bi 39%"}, {"frequency_cm-1": 36, "symmetry": "B1u (∥ c)", "relative_intensity": 0, "raman_active": false, "kinetic_energy": "Bi 52%, Ag 38%"}, {"frequency_cm-1": 38, "symmetry": "B3u (∥ a)", "relative_intensity": 0, "raman_active": false, "kinetic_energy": "Ag 61%, Bi 25%"}, {"frequency_cm-1": 41, "symmetry": "B2u (∥ b)", "relative_intensity": 0, "raman_active": false, "kinetic_energy": "Bi 60%, Ag 31%"}, {"frequency_cm-1": 47, "symmetry": "Au", "relative_intensity": null, "raman_active": false, "kinetic_energy": "Ag 77%, Bi 18%"}, {"frequency_cm-1": 48, "symmetry": "B3g", "relative_intensity": null, "raman_active": true, "kinetic_energy": "Ag 94%"}, {"frequency_cm-1": 50, "symmetry": "B2g", "relative_intensity": null, "raman_active": true, "kinetic_energy": "Ag 70%, Bi 24%"}, {"frequency_cm-1": 53, "symmetry": "B1g", "relative_intensity": null, "raman_active": true, "kinetic_energy": "Ag 71%, Bi 26%"}, {"frequency_cm-1": 53, "symmetry": "B3u (∥ a)", "relative_intensity": 0, "raman_active": false, "kinetic_energy": "Ag 61%, Bi 33%"}, {"frequency_cm-1": 53, "symmetry": "Ag", "relative_intensity": null, "raman_active": true, "kinetic_energy": "Ag 98%"}, {"frequency_cm-1": 57, "symmetry": "B3g", "relative_intensity": null, "raman_active": true, "kinetic_energy": "Ag 65%, Bi 32%"}, {"frequency_cm-1": 57, "symmetry": "B2u (∥ b)", "relative_intensity": 0, "raman_active": false, "kinetic_energy": "Ag 82%"}, {"frequency_cm-1": 58, "symmetry": "Au", "relative_intensity": null, "raman_active": false, "kinetic_energy": "Ag 75%, Bi 22%"}, {"frequency_cm-1": 59, "symmetry": "B3u (∥ a)", "relative_intensity": 0, "raman_active": false, "kinetic_energy": "Ag 54%, Bi 43%"}, {"frequency_cm-1": 60, "symmetry": "B2g", "relative_intensity": null, "raman_active": true, "kinetic_energy": "Bi 67%, Ag 26%"}, {"frequency_cm-1": 62, "symmetry": "B2u (∥ b)", "relative_intensity": 2, "raman_active": false, "kinetic_energy": "Ag 77%, Bi 19%"}, {"frequency_cm-1": 62, "symmetry": "Ag", "relative_intensity": null, "raman_active": true, "kinetic_energy": "Ag 91%"}, {"frequency_cm-1": 63, "symmetry": "B3g", "relative_intensity": null, "raman_active": true, "kinetic_energy": "Ag 94%"}, {"frequency_cm-1": 63, "symmetry": "B1u (∥ c)", "relative_intensity": 0, "raman_active": false, "kinetic_energy": "Ag 50%, Bi 44%"}, {"frequency_cm-1": 66, "symmetry": "B1g", "relative_intensity": null, "raman_active": true, "kinetic_energy": "Ag 89%"}, {"frequency_cm-1": 67, "symmetry": "B2g", "relative_intensity": null, "raman_active": true, "kinetic_energy": "Ag 71%, Bi 25%"}, {"frequency_cm-1": 68, "symmetry": "Au", "relative_intensity": null, "raman_active": false, "kinetic_energy": "Bi 55%, Ag 38%"}, {"frequency_cm-1": 69, "symmetry": "B3g", "relative_intensity": null, "raman_active": true, "kinetic_energy": "Bi 76%, Ag 18%"}, {"frequency_cm-1": 69, "symmetry": "B1u (∥ c)", "relative_intensity": 0, "raman_active": false, "kinetic_energy": "Ag 93%"}, {"frequency_cm-1": 71, "symmetry": "B1g", "relative_intensity": null, "raman_active": true, "kinetic_energy": "Ag 49%, Bi 47%"}, {"frequency_cm-1": 71, "symmetry": "Ag", "relative_intensity": null, "raman_active": true, "kinetic_energy": "Ag 61%, Bi 34%"}, {"frequency_cm-1": 74, "symmetry": "B1u (∥ c)", "relative_intensity": 0, "raman_active": false, "kinetic_energy": "Bi 55%, Ag 39%"}, {"frequency_cm-1": 74, "symmetry": "Au", "relative_intensity": null, "raman_active": false, "kinetic_energy": "Ag 49%, Bi 46%"}, {"frequency_cm-1": 74, "symmetry": "B2u (∥ b)", "relative_intensity": 1, "raman_active": false, "kinetic_energy": "Ag 94%"}, {"frequency_cm-1": 75, "symmetry": "B2g", "relative_intensity": null, "raman_active": true, "kinetic_energy": "Ag 92%"}, {"frequency_cm-1": 76, "symmetry": "B1u (∥ c)", "relative_intensity": 0, "raman_active": false, "kinetic_energy": "Ag 80%, Bi 17%"}, {"frequency_cm-1": 77, "symmetry": "B3u (∥ a)", "relative_intensity": 1, "raman_active": false, "kinetic_energy": "Ag 64%, Bi 32%"}, {"frequency_cm-1": 80, "symmetry": "B2g", "relative_intensity": null, "raman_active": true, "kinetic_energy": "Ag 68%, Bi 21%"}, {"frequency_cm-1": 80, "symmetry": "B3u (∥ a)", "relative_intensity": 0, "raman_active": false, "kinetic_energy": "Ag 66%, Bi 22%"}, {"frequency_cm-1": 82, "symmetry": "B3g", "relative_intensity": null, "raman_active": true, "kinetic_energy": "Ag 55%, Bi 25%, O 20%"}, {"frequency_cm-1": 83, "symmetry": "Ag", "relative_intensity": null, "raman_active": true, "kinetic_energy": "Ag 70%, Bi 20%"}, {"frequency_cm-1": 83, "symmetry": "B2u (∥ b)", "relative_intensity": 1, "raman_active": false, "kinetic_energy": "Ag 88%"}, {"frequency_cm-1": 83, "symmetry": "Au", "relative_intensity": null, "raman_active": false, "kinetic_energy": "Ag 76%, Bi 23%"}, {"frequency_cm-1": 84, "symmetry": "B2g", "relative_intensity": null, "raman_active": true, "kinetic_energy": "Ag 87%"}, {"frequency_cm-1": 84, "symmetry": "B1g", "relative_intensity": null, "raman_active": true, "kinetic_energy": "Ag 76%, Bi 19%"}, {"frequency_cm-1": 87, "symmetry": "Au", "relative_intensity": null, "raman_active": false, "kinetic_energy": "Ag 85%"}, {"frequency_cm-1": 88, "symmetry": "B2u (∥ b)", "relative_intensity": 0, "raman_active": false, "kinetic_energy": "Ag 88%"}, {"frequency_cm-1": 88, "symmetry": "Ag", "relative_intensity": null, "raman_active": true, "kinetic_energy": "Ag 47%, Bi 46%"}, {"frequency_cm-1": 94, "symmetry": "Ag", "relative_intensity": null, "raman_active": true, "kinetic_energy": "Bi 50%, Ag 47%"}, {"frequency_cm-1": 97, "symmetry": "B2g", "relative_intensity": null, "raman_active": true, "kinetic_energy": "Ag 76%, Bi 16%"}, {"frequency_cm-1": 98, "symmetry": "B3g", "relative_intensity": null, "raman_active": true, "kinetic_energy": "Ag 61%, O 22%, Bi 17%"}, {"frequency_cm-1": 103, "symmetry": "B3u (∥ a)", "relative_intensity": 0, "raman_active": false, "kinetic_energy": "Ag 87%"}, {"frequency_cm-1": 104, "symmetry": "B1g", "relative_intensity": null, "raman_active": true, "kinetic_energy": "Ag 73%, Bi 19%"}, {"frequency_cm-1": 106, "symmetry": "B3g", "relative_intensity": null, "raman_active": true, "kinetic_energy": "Ag 87%"}, {"frequency_cm-1": 109, "symmetry": "Au", "relative_intensity": null, "raman_active": false, "kinetic_energy": "Bi 61%, Ag 32%"}, {"frequency_cm-1": 109, "symmetry": "Ag", "relative_intensity": null, "raman_active": true, "kinetic_energy": "Ag 42%, Bi 35%, O 23%"}, {"frequency_cm-1": 110, "symmetry": "B1u (∥ c)", "relative_intensity": 0, "raman_active": false, "kinetic_energy": "Ag 87%"}, {"frequency_cm-1": 117, "symmetry": "B3u (∥ a)", "relative_intensity": 6, "raman_active": false, "kinetic_energy": "Bi 50%, Ag 39%"}, {"frequency_cm-1": 121, "symmetry": "B3g", "relative_intensity": null, "raman_active": true, "kinetic_energy": "Ag 59%, Bi 24%, O 17%"}, {"frequency_cm-1": 122, "symmetry": "Au", "relative_intensity": null, "raman_active": false, "kinetic_energy": "Ag 39%, Bi 37%, O 24%"}, {"frequency_cm-1": 123, "symmetry": "B1g", "relative_intensity": null, "raman_active": true, "kinetic_energy": "Ag 60%, Bi 35%"}, {"frequency_cm-1": 124, "symmetry": "B2u (∥ b)", "relative_intensity": 0, "raman_active": false, "kinetic_energy": "Ag 69%, Bi 19%"}, {"frequency_cm-1": 133, "symmetry": "B3u (∥ a)", "relative_intensity": 3, "raman_active": false, "kinetic_energy": "Ag 63%, O 24%"}, {"frequency_cm-1": 134, "symmetry": "B2g", "relative_intensity": null, "raman_active": true, "kinetic_energy": "Ag 42%, Bi 41%, O 17%"}, {"frequency_cm-1": 143, "symmetry": "B1u (∥ c)", "relative_intensity": 0, "raman_active": false, "kinetic_energy": "Ag 75%"}, {"frequency_cm-1": 144, "symmetry": "B1g", "relative_intensity": null, "raman_active": true, "kinetic_energy": "Bi 54%, O 36%"}, {"frequency_cm-1": 145, "symmetry": "B3g", "relative_intensity": null, "raman_active": true, "kinetic_energy": "Bi 90%"}, {"frequency_cm-1": 145, "symmetry": "B2u (∥ b)", "relative_intensity": 1, "raman_active": false, "kinetic_energy": "Ag 39%, Bi 37%, O 24%"}, {"frequency_cm-1": 145, "symmetry": "B2g", "relative_intensity": null, "raman_active": true, "kinetic_energy": "Bi 41%, O 34%, Ag 25%"}, {"frequency_cm-1": 147, "symmetry": "Ag", "relative_intensity": null, "raman_active": true, "kinetic_energy": "Bi 91%"}, {"frequency_cm-1": 156, "symmetry": "B1g", "relative_intensity": null, "raman_active": true, "kinetic_energy": "Ag 62%, Bi 20%, O 18%"}, {"frequency_cm-1": 172, "symmetry": "B1u (∥ c)", "relative_intensity": 2, "raman_active": false, "kinetic_energy": "Ag 52%, Bi 27%, O 21%"}, {"frequency_cm-1": 173, "symmetry": "B2u (∥ b)", "relative_intensity": 13, "raman_active": false, "kinetic_energy": "O 82%"}, {"frequency_cm-1": 192, "symmetry": "B1g", "relative_intensity": null, "raman_active": true, "kinetic_energy": "O 51%, Ag 27%, Bi 21%"}, {"frequency_cm-1": 193, "symmetry": "B2g", "relative_intensity": null, "raman_active": true, "kinetic_energy": "O 57%, Ag 22%, Bi 21%"}, {"frequency_cm-1": 195, "symmetry": "B1u (∥ c)", "relative_intensity": 7, "raman_active": false, "kinetic_energy": "O 74%"}, {"frequency_cm-1": 204, "symmetry": "B3u (∥ a)", "relative_intensity": 100, "raman_active": false, "kinetic_energy": "O 84%", "motion": "stretches Bi–O"}, {"frequency_cm-1": 213, "symmetry": "Ag", "relative_intensity": null, "raman_active": true, "kinetic_energy": "O 63%, Ag 31%"}, {"frequency_cm-1": 217, "symmetry": "B3g", "relative_intensity": null, "raman_active": true, "kinetic_energy": "O 68%, Ag 26%"}, {"frequency_cm-1": 227, "symmetry": "Au", "relative_intensity": null, "raman_active": false, "kinetic_energy": "O 81%"}, {"frequency_cm-1": 245, "symmetry": "B2u (∥ b)", "relative_intensity": 7, "raman_active": false, "kinetic_energy": "O 85%", "motion": "stretches Bi–O"}, {"frequency_cm-1": 263, "symmetry": "B3u (∥ a)", "relative_intensity": 83, "raman_active": false, "kinetic_energy": "O 91%", "motion": "stretches Bi–O"}, {"frequency_cm-1": 274, "symmetry": "B3g", "relative_intensity": null, "raman_active": true, "kinetic_energy": "O 92%", "motion": "stretches Ag–O"}, {"frequency_cm-1": 277, "symmetry": "B3u (∥ a)", "relative_intensity": 13, "raman_active": false, "kinetic_energy": "O 89%", "motion": "stretches Ag–O"}, {"frequency_cm-1": 297, "symmetry": "B2g", "relative_intensity": null, "raman_active": true, "kinetic_energy": "O 85%", "motion": "stretches Bi–O"}, {"frequency_cm-1": 298, "symmetry": "Ag", "relative_intensity": null, "raman_active": true, "kinetic_energy": "O 97%", "motion": "stretches Ag–O and Bi–O"}, {"frequency_cm-1": 314, "symmetry": "B1g", "relative_intensity": null, "raman_active": true, "kinetic_energy": "O 88%"}, {"frequency_cm-1": 316, "symmetry": "B2u (∥ b)", "relative_intensity": 15, "raman_active": false, "kinetic_energy": "O 84%", "motion": "stretches Ag–O"}, {"frequency_cm-1": 322, "symmetry": "B1u (∥ c)", "relative_intensity": 33, "raman_active": false, "kinetic_energy": "O 91%"}, {"frequency_cm-1": 333, "symmetry": "Au", "relative_intensity": null, "raman_active": false, "kinetic_energy": "O 90%", "motion": "stretches Ag–O"}, {"frequency_cm-1": 333, "symmetry": "Ag", "relative_intensity": null, "raman_active": true, "kinetic_energy": "O 92%"}, {"frequency_cm-1": 347, "symmetry": "B3g", "relative_intensity": null, "raman_active": true, "kinetic_energy": "O 88%", "motion": "stretches Ag–O"}, {"frequency_cm-1": 348, "symmetry": "B2g", "relative_intensity": null, "raman_active": true, "kinetic_energy": "O 91%", "motion": "stretches Bi–O and Ag–O"}, {"frequency_cm-1": 352, "symmetry": "B3u (∥ a)", "relative_intensity": 0, "raman_active": false, "kinetic_energy": "O 85%", "motion": "stretches Ag–O"}, {"frequency_cm-1": 353, "symmetry": "B2u (∥ b)", "relative_intensity": 20, "raman_active": false, "kinetic_energy": "O 86%", "motion": "stretches Ag–O"}, {"frequency_cm-1": 354, "symmetry": "B2g", "relative_intensity": null, "raman_active": true, "kinetic_energy": "O 87%", "motion": "stretches Ag–O"}, {"frequency_cm-1": 354, "symmetry": "Au", "relative_intensity": null, "raman_active": false, "kinetic_energy": "O 96%", "motion": "stretches Ag–O and Bi–O"}, {"frequency_cm-1": 356, "symmetry": "B1u (∥ c)", "relative_intensity": 5, "raman_active": false, "kinetic_energy": "O 96%", "motion": "stretches Ag–O and Bi–O"}, {"frequency_cm-1": 362, "symmetry": "B1g", "relative_intensity": null, "raman_active": true, "kinetic_energy": "O 89%", "motion": "stretches Bi–O and Ag–O"}, {"frequency_cm-1": 375, "symmetry": "B3g", "relative_intensity": null, "raman_active": true, "kinetic_energy": "O 98%", "motion": "stretches Bi–O"}, {"frequency_cm-1": 395, "symmetry": "B1g", "relative_intensity": null, "raman_active": true, "kinetic_energy": "O 95%", "motion": "stretches Ag–O"}, {"frequency_cm-1": 398, "symmetry": "B1u (∥ c)", "relative_intensity": 17, "raman_active": false, "kinetic_energy": "O 91%", "motion": "stretches Ag–O and Bi–O"}, {"frequency_cm-1": 399, "symmetry": "B3g", "relative_intensity": null, "raman_active": true, "kinetic_energy": "O 96%", "motion": "stretches Bi–O"}, {"frequency_cm-1": 400, "symmetry": "Au", "relative_intensity": null, "raman_active": false, "kinetic_energy": "O 95%", "motion": "stretches Ag–O"}, {"frequency_cm-1": 402, "symmetry": "B2g", "relative_intensity": null, "raman_active": true, "kinetic_energy": "O 98%", "motion": "stretches Bi–O"}, {"frequency_cm-1": 405, "symmetry": "B2u (∥ b)", "relative_intensity": 11, "raman_active": false, "kinetic_energy": "O 86%", "motion": "stretches Ag–O and Bi–O"}, {"frequency_cm-1": 414, "symmetry": "Ag", "relative_intensity": null, "raman_active": true, "kinetic_energy": "O 94%", "motion": "stretches Ag–O"}, {"frequency_cm-1": 417, "symmetry": "B3u (∥ a)", "relative_intensity": 4, "raman_active": false, "kinetic_energy": "O 88%", "motion": "stretches Ag–O"}, {"frequency_cm-1": 430, "symmetry": "B2g", "relative_intensity": null, "raman_active": true, "kinetic_energy": "O 86%", "motion": "stretches Ag–O"}, {"frequency_cm-1": 431, "symmetry": "B1u (∥ c)", "relative_intensity": 0, "raman_active": false, "kinetic_energy": "O 89%", "motion": "stretches Ag–O and Bi–O"}, {"frequency_cm-1": 433, "symmetry": "B2u (∥ b)", "relative_intensity": 14, "raman_active": false, "kinetic_energy": "O 94%", "motion": "stretches Bi–O"}, {"frequency_cm-1": 436, "symmetry": "Ag", "relative_intensity": null, "raman_active": true, "kinetic_energy": "O 99%", "motion": "stretches Bi–O"}, {"frequency_cm-1": 442, "symmetry": "B3g", "relative_intensity": null, "raman_active": true, "kinetic_energy": "O 88%", "motion": "stretches Ag–O"}, {"frequency_cm-1": 450, "symmetry": "B3u (∥ a)", "relative_intensity": 39, "raman_active": false, "kinetic_energy": "O 94%", "motion": "stretches Bi–O"}, {"frequency_cm-1": 454, "symmetry": "B1g", "relative_intensity": null, "raman_active": true, "kinetic_energy": "O 95%", "motion": "stretches Bi–O and Ag–O"}, {"frequency_cm-1": 476, "symmetry": "Au", "relative_intensity": null, "raman_active": false, "kinetic_energy": "O 93%", "motion": "stretches Bi–O"}, {"frequency_cm-1": 485, "symmetry": "B1u (∥ c)", "relative_intensity": 25, "raman_active": false, "kinetic_energy": "O 96%", "motion": "stretches Bi–O and Ag–O"}, {"frequency_cm-1": 503, "symmetry": "B1g", "relative_intensity": null, "raman_active": true, "kinetic_energy": "O 96%", "motion": "stretches Bi–O"}, {"frequency_cm-1": 506, "symmetry": "B2u (∥ b)", "relative_intensity": 35, "raman_active": false, "kinetic_energy": "O 91%", "motion": "stretches Ag–O and Bi–O"}, {"frequency_cm-1": 514, "symmetry": "Au", "relative_intensity": null, "raman_active": false, "kinetic_energy": "O 95%", "motion": "stretches Bi–O and Ag–O"}, {"frequency_cm-1": 517, "symmetry": "Ag", "relative_intensity": null, "raman_active": true, "kinetic_energy": "O 96%", "motion": "stretches Bi–O and Ag–O"}, {"frequency_cm-1": 525, "symmetry": "B2g", "relative_intensity": null, "raman_active": true, "kinetic_energy": "O 92%", "motion": "stretches Ag–O and Bi–O"}, {"frequency_cm-1": 533, "symmetry": "B3u (∥ a)", "relative_intensity": 11, "raman_active": false, "kinetic_energy": "O 91%", "motion": "stretches Ag–O and Bi–O"}, {"frequency_cm-1": 546, "symmetry": "B3g", "relative_intensity": null, "raman_active": true, "kinetic_energy": "O 91%", "motion": "stretches Ag–O and Bi–O"}, {"frequency_cm-1": 561, "symmetry": "B1u (∥ c)", "relative_intensity": 62, "raman_active": false, "kinetic_energy": "O 94%", "motion": "stretches Bi–O"}, {"frequency_cm-1": 564, "symmetry": "B2u (∥ b)", "relative_intensity": 32, "raman_active": false, "kinetic_energy": "O 93%", "motion": "stretches Bi–O and Ag–O"}, {"frequency_cm-1": 572, "symmetry": "B3u (∥ a)", "relative_intensity": 0, "raman_active": false, "kinetic_energy": "O 95%", "motion": "stretches Bi–O and Ag–O"}, {"frequency_cm-1": 578, "symmetry": "Au", "relative_intensity": null, "raman_active": false, "kinetic_energy": "O 95%", "motion": "stretches Bi–O"}, {"frequency_cm-1": 600, "symmetry": "B1g", "relative_intensity": null, "raman_active": true, "kinetic_energy": "O 96%", "motion": "stretches Ag–O and Bi–O"}, {"frequency_cm-1": 601, "symmetry": "B2g", "relative_intensity": null, "raman_active": true, "kinetic_energy": "O 96%", "motion": "stretches Ag–O and Bi–O"}, {"frequency_cm-1": 605, "symmetry": "B3g", "relative_intensity": null, "raman_active": true, "kinetic_energy": "O 97%", "motion": "stretches Ag–O and Bi–O"}, {"frequency_cm-1": 607, "symmetry": "Ag", "relative_intensity": null, "raman_active": true, "kinetic_energy": "O 97%", "motion": "stretches Ag–O and Bi–O"}]}, "structure": {"cell": {"a": 14.286, "b": 5.836, "c": 8.73}, "sites": [["Ag", "4c", 0.25, 0, 0.0632], ["Ag", "4d", 0.748, 0.25, 0.25], ["Ag", "8e", 0.0795, 0.511, 0.6427], ["Bi", "8e", 0.1114, 0.5039, 0.0845], ["O", "4c", 0.25, 0, 0.563], ["O", "8e", 0.0444, 0.0536, 0.6271], ["O", "8e", 0.115, 0.6359, 0.4185]], "relaxed_in": "r²SCAN", "starting_structure": "a measured one from the Crystallography Open Database"}, "ground_state": {"method": "r²SCAN", "program": "dft", "energy_above_hull_meV_per_atom": 6, "magnetic_order": "none"}, "notes_on_the_results": {"notes": ["The second strongest line, at 263 cm⁻¹, is 83% as strong as the strongest, so a small error could make them change places.", "The Born charges, as means over directions and each element's atoms, are 1.03 for Ag, 3.76 for Bi and −2.33 for O. A line's dipole needn't follow from the mean Born charges, since their principal values run from 0.27 to 1.78 for Ag, from 2.55 to 5.07 for Bi and from −3.47 to −1.39 for O."]}, "run_times": {"this_property": ["r²SCAN DFPT Γ-point phonons, permittivity and Born charges with their ground state (44 atoms, 24 k-points, further k-points of its own for the field's response): 14 min on 16 vCPUs (AMD EPYC)."]}}